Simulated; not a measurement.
{"title": "Diffusion of Be through Mo, by vacancies", "series": ["Be in elemental metals, on the host's site", "Guests in Mo, on the host's site"], "method": "Plane-wave PAW DFT in our DFT code, in a neutral periodic cell of the ideal crystal, of fixed size, at 0 K, with no zero-point energy or spin–orbit coupling. The learned potential PET-OMat-S 1.0 proposed starting structures, and gives none of the values. r²SCAN relaxed them with quicker settings: a 2×2×2 k-mesh, a smearing of 0.2 eV, coarser grids, larger cores for a host's late metals, and plane waves that fade out around 390 eV. r²SCAN's energies are single points at those structures, on a 5×5×5 mesh (interpolated from a coarser one) with that cutoff at 450 eV and a search for lower electronic and magnetic states, and are extrapolated from a smearing of 0.1 eV to none. PBEsol, RPBE and optB86b-vdW gave single points on the coarse mesh, with spin only where r²SCAN has moments and with those structures stretched to each one's own lattice, and take r²SCAN's correction for the mesh.", "search": "The potential found 3 forms and tried 16 paths between them. r²SCAN then made 4 relaxations, screened the saddles that could matter by single points, and made 3 climbing-image elastic bands, from bent starts. No saddle's vibrations were calculated. The search allows one vacancy, within 5.0 Å of the guest, and at most one host atom on a wrong site, so it leaves out clusters of vacancies. This is diffusion through the perfect lattice, while in a real film grain boundaries are often much faster.", "definitions": "The migration barrier is the highest saddle of the lowest path found on which the guest can travel without end, over the defect's lowest form. The pair has to travel as a whole, so the vacancy must also get round the guest, or leave it and come back. A binding energy is positive where the two attract. The activation energies are the highest saddle over the lone guest on its site, with and without the cost of making the vacancy, and hold at low temperature while few guests are paired. But where a vacancy costs less than the binding energy, most guests on these sites are paired in equilibrium, so the one with equilibrium vacancies counts from the pair, and equals the migration barrier. Clusters aren't allowed for. A guest that prefers another sort of site has to pay that difference too. A removed host atom joins the host. A relaxation volume is by how much the defect would swell a free crystal, and directions are on the conventional cell's three axes.", "known_errors": "Against measurements, the main method's activation energies were 7% off on average (0.23 eV, and at worst 32% too low, for Pt in Pt) for self-diffusion in 9 metals, and 6% off on average (0.22 eV, and at worst 17% too high, for Al in Zr) for 14 solutes in Ni, W, Ti and Zr. Differences between guests in one host were off by 0.28 eV, which is 74% of their mean size, and 10 of the 11 over 0.3 eV had the right sign. That misses our mark for the differences. The barrier wasn't checked apart from the other terms. In tests, a final mesh 1.6 times as dense moved 9 barriers by 0.01 eV on average (0.4% of their size, and 0.03 eV at most), and 21 vacancies' formation energies by 0.03 eV on average (1.4% of their size, and 0.13 eV at most). Cells of twice the size moved 14 barriers by 0.09 eV on average (3.0% of their size, and 0.39 eV at most), and 12 vacancies' formation energies by 0.07 eV on average (2.3% of their size, and 0.29 eV at most). VASP in our DFT code's place moved 7 barriers by 0.01 eV on average (0.3% of their size, and 0.02 eV at most), and 4 vacancies' formation energies by 0.01 eV on average (0.3% of their size, and 0.02 eV at most). The search can miss a lower path or form. Of 53 routes that a test searched again, twice as hard and with other potentials, 4 ended with a saddle or a resting form over 0.1 eV lower, and 2 with one that much higher, by up to 23% of the barrier. Binding energies are less sure in proportion. The denser mesh moved 7 of them by 0.03 eV on average (9% of their size, and 0.06 eV at most), and the larger cells moved 10 by 0.04 eV (10%, and 0.14 eV at most).", "host": {"name": "Mo", "structure": "body-centred cubic", "space_group": "Im-3m (229)", "r²SCAN lattice constants, Å": [3.151, 3.151, 3.151], "r²SCAN bulk modulus, GPa": 273, "supercell": "108 sites, at least 13.37 Å from their images"}, "values": {"migration barrier, eV": {"r²SCAN": 1.28, "PBEsol": 1.14, "RPBE": 1.11, "optB86b-vdW": 1.09}, "vacancy's formation energy, eV": {"r²SCAN": 3.11, "PBEsol": 2.98, "RPBE": 2.79, "optB86b-vdW": 2.9}, "activation energy with equilibrium vacancies, eV": {"r²SCAN": 4.4, "PBEsol": 4.21, "RPBE": 3.95, "optB86b-vdW": 4.07}, "binding energy of the lowest pair, eV": {"r²SCAN": -0.01, "PBEsol": -0.09, "RPBE": -0.05, "optB86b-vdW": -0.07}, "activation energy at a fixed concentration of vacancies, eV": {"r²SCAN": 1.29, "PBEsol": 1.23, "RPBE": 1.16, "optB86b-vdW": 1.17}, "r²SCAN binding energy of a pair 4.46 Å apart, eV": -0.06, "the path's highest hop that moves the guest": {"in which": "the guest moves 2.76 Å", "its top over the lowest pair, eV": {"r²SCAN": 0.51, "PBEsol": 0.44, "RPBE": 0.41, "optB86b-vdW": 0.39}}, "directions": "That barrier is for travel in all three dimensions.", "agreement": "r²SCAN, PBEsol, RPBE and optB86b-vdW put the migration barrier from 1.09 to 1.28 eV, a spread of 15% of r²SCAN's value."}, "rates": {"about": "Each is log₁₀ of a rate in s⁻¹, as ν exp(−E/kT) with that functional's energy. ν is 3.1 THz, the frequency in a sine-shaped well of the limiting hop's r²SCAN height, length and mass. That leaves out the entropy and the number of equivalent hops, which can add two or more decades, and an error of 0.1 eV is 0.75 decades at 400 °C.", "one pair's passages over the highest saddle": {"100 °C": {"r²SCAN": -4.8, "PBEsol": -2.9, "RPBE": -2.5, "optB86b-vdW": -2.3}, "400 °C": {"r²SCAN": 2.9, "PBEsol": 3.9, "RPBE": 4.2, "optB86b-vdW": 4.3}, "800 °C": {"r²SCAN": 6.5, "PBEsol": 7.1, "RPBE": 7.3, "optB86b-vdW": 7.3}}, "one guest atom's, with equilibrium vacancies": {"100 °C": {"r²SCAN": -47.0, "PBEsol": -44.4, "RPBE": -40.9, "optB86b-vdW": -42.4}, "400 °C": {"r²SCAN": -20.5, "PBEsol": -19.1, "RPBE": -17.1, "optB86b-vdW": -18.0}, "800 °C": {"r²SCAN": -8.2, "PBEsol": -7.3, "RPBE": -6.1, "optB86b-vdW": -6.6}}}, "the lowest form, in r²SCAN": {"form": "The guest is on a site of Mo, 0.01 Å from its centre. Empty site: Mo (2.7 Å from the guest).", "guest's nearest atoms' distances, Å": {"Mo": [2.7, 2.7, 2.71, 2.72, 2.73, 2.73, 2.73, 3.09, 3.09, 3.09, 3.09, 3.09, 3.1]}, "guest's Bader charge, e": 0.66, "guest's Bader volume, Å³": 7.5, "guest's moment, μB": 0.0, "relaxation volume, Å³": -10.5, "atoms around the guest (x y z from it, Å)": "Mo 1.57 1.55 -1.55; Mo -1.55 1.54 1.57; Mo -1.55 -1.58 -1.55; Mo -1.57 1.57 -1.57; Mo 1.58 -1.59 -1.55; Mo -1.56 -1.59 1.58; Mo 1.59 1.55 1.59; Mo 0.00 3.09 0.00; Mo 0.03 -0.03 3.09; Mo 3.09 -0.03 0.03; Mo 0.00 -0.01 -3.09; Mo -3.09 -0.01 0.00; Mo 0.02 -3.10 0.02"}, "the highest saddle, in r²SCAN": {"on a hop in which": "an atom of Mo moves 2.63 Å", "that atom's nearest atoms' distances, Å": {"Mo": [2.58, 2.59, 2.71, 2.74, 2.74, 3.12, 3.24, 3.25], "Be": [2.67]}, "guest's nearest atoms' distances, Å": {"Mo": [2.67, 2.67, 2.68, 2.69, 2.69, 2.72, 2.77, 2.77, 3.03, 3.07, 3.07, 3.08, 3.08]}, "guest's Bader charge, e": 0.7, "guest's Bader volume, Å³": 6.7, "guest's moment, μB": 0.0, "relaxation volume, Å³": -11.2, "atoms around the guest (x y z from it, Å)": "Mo -1.56 1.52 1.55; Mo 0.60 -2.53 -0.61; Mo 1.60 1.50 1.54; Mo -1.54 1.50 -1.60; Mo -1.51 -1.64 1.51; Mo 1.61 1.49 -1.61; Mo 1.60 -1.60 1.59; Mo -1.59 -1.60 -1.61; Mo 0.02 3.03 -0.03; Mo 3.06 -0.11 -0.06; Mo 0.06 -0.11 -3.07; Mo 0.01 -0.05 3.08; Mo -3.08 -0.05 -0.02"}, "path": {"about": "Energies here are r²SCAN's with the quicker settings, over form A, which is the lowest with the final ones. These hops can be repeated without end, and each round advances the guest by 0.91 Å along [1 -1 -1] on average.", "forms": {"A": {"energy, eV": 0.0, "form": "The guest is on a site of Mo, 0.01 Å from its centre. Empty site: Mo (2.7 Å from the guest)."}, "B": {"energy, eV": 0.18, "form": "The guest is on a site of Mo, 0.05 Å from its centre. Empty site: Mo (3.2 Å from the guest)."}}, "hops": [{"from": "A", "to": "B", "in which": "an atom of Mo moves 2.63 Å", "top, eV": 1.29}, {"from": "B", "to": "A", "in which": "an atom of Mo moves 2.63 Å", "top, eV": 1.29}, {"from": "A", "to": "A", "in which": "the guest moves 2.76 Å", "top, eV": 0.53}]}, "run_times": ["r²SCAN relaxation of the perfect supercell, in our DFT code (108 atoms): 127 s on 16 vCPUs (AMD EPYC).", "r²SCAN single points at the full cutoff, on the fine mesh with a search for lower electronic states, and on the coarse mesh, in our DFT code, 2 runs (107 to 108 atoms): 882 to 1,016 s each on 16 vCPUs (AMD EPYC).", "single points in PBEsol, RPBE, optB86b-vdW, in our DFT code, 2 runs (107 to 108 atoms): 163 to 174 s each on 8 vCPUs (AMD EPYC).", "relaxations of a reference crystal or molecule in each functional, in our DFT code, 4 runs (1 to 2 atoms): 5 to 18 s each on 8 vCPUs (AMD EPYC, Intel Xeon).", "a search for forms and paths with the learned potential PET-OMat-S 1.0, which only proposes structures (107 atoms): 137 s on 8 vCPUs (AMD EPYC).", "a stretch of the search for the lowest path, which is many r²SCAN relaxations and elastic bands, in our DFT code (107 atoms): 59 s on one H100.", "r²SCAN single points at the full cutoff, on the fine mesh with a search for lower electronic states, and on the coarse mesh, in our DFT code, 5 runs (107 to 108 atoms): 43 to 57 s each on one H100.", "single points in PBEsol, RPBE, optB86b-vdW, in our DFT code, 2 runs (107 to 108 atoms): 10 to 31 s each on one H100.", "a search for single sites' forms with the learned potential PET-OMat-S 1.0, which only proposes structures, 2 runs (107 to 108 atoms): 40 to 127 s each on 4 vCPUs (AMD EPYC, Intel Xeon).", "r²SCAN relaxations of one site, in our DFT code, 2 runs (107 to 108 atoms): 134 to 197 s each on 8 vCPUs (AMD EPYC)."]}